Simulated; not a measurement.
{"material": "amorphous Ge₅Se₆₃S₃₂", "nominal_atomic_percent": {"Ge": 5.0, "S": 32.0, "Se": 63.0}, "how_its_cells_were_made": "A learned potential (a NEP) cooled 6 melts of about 100 atoms (starting temperature 1200 K) at 0.7 K/ps, under 0.3 GPa, and another, PET-MAD, annealed them. VASP, in r²SCAN+rVV10 without spin, then relaxed each glass's atoms and volume at 0 K. The melts were cooled under a load, which was chosen to bring six trial glasses near their measured densities. So fast a quench leaves more disorder than a real glass has, and the composition may really crystallise or unmix.", "cell": "Number 5 of 6. One cell's values scatter about the glass's.", "atoms_in_the_cell": {"Ge": 5, "S": 32, "Se": 63}, "structure": {"method": "A learned potential's quench, last relaxed in r²SCAN+rVV10 by our DFT code.", "cubic_cell_side_angstrom": 14.376, "positions_angstrom": {"Ge": [[10.48, 13.13, 5.17], [8.42, 5.9, 9.21], [6.78, 13.25, 10.23], [9.44, 12.24, 8.36], [11.62, 6.81, 9.58]], "S": [[10.38, 5.51, 8.23], [0.13, 13.26, 13.67], [3.9, 3.95, 7.2], [10.76, 12.88, 13.67], [2.3, 3.93, 0.01], [5.14, 0.4, 10.09], [8.44, 3.74, 12.6], [7.01, 3.94, 5.23], [8.37, 14.11, 8.95], [6.33, 9.66, 13.89], [8.85, 7.12, 11.07], [10.74, 6.49, 11.62], [6.27, 11.29, 9.25], [3.33, 10.44, 10.77], [0.44, 10.48, 1.63], [5.88, 8.5, 4.64], [0.49, 2.86, 2.77], [10.88, 1.34, 2.16], [6.65, 3.97, 11.58], [5.85, 1.03, 13.83], [2.52, 1.14, 12.45], [0.25, 7.59, 0.0], [13.69, 6.06, 9.48], [1.86, 0.26, 4.18], [4.63, 13.71, 2.12], [4.23, 0.76, 0.75], [9.55, 8.38, 0.11], [6.39, 12.12, 5.75], [8.66, 8.34, 6.73], [5.56, 0.95, 8.08], [9.14, 1.9, 12.05], [9.48, 11.45, 6.26]], "Se": [[0.25, 14.14, 5.67], [4.51, 8.69, 11.34], [7.27, 14.12, 5.6], [10.56, 2.31, 10.34], [1.04, 6.56, 12.61], [9.14, 7.07, 5.05], [0.28, 7.74, 10.64], [7.05, 7.29, 7.84], [4.22, 6.65, 13.69], [4.48, 7.02, 9.7], [7.45, 12.76, 12.47], [11.79, 11.14, 0.12], [4.36, 12.98, 5.23], [11.7, 1.91, 4.16], [6.23, 10.61, 1.51], [1.98, 11.24, 7.35], [11.68, 12.97, 8.67], [8.3, 10.45, 9.52], [8.67, 2.83, 6.18], [11.42, 9.1, 8.89], [2.25, 4.73, 8.4], [12.4, 7.96, 3.13], [14.3, 11.27, 10.18], [3.23, 5.13, 10.5], [12.48, 1.26, 11.07], [1.41, 13.54, 7.59], [0.93, 12.6, 1.26], [3.29, 6.17, 3.64], [7.56, 7.91, 3.38], [13.51, 6.11, 6.21], [11.42, 3.78, 13.88], [2.88, 11.23, 5.14], [11.91, 5.69, 0.81], [7.6, 1.21, 0.8], [13.94, 2.98, 11.92], [3.73, 1.71, 7.17], [6.02, 2.84, 3.62], [2.18, 2.42, 4.23], [10.2, 10.04, 1.48], [13.65, 9.74, 8.5], [4.34, 4.53, 0.49], [12.35, 1.98, 0.65], [9.7, 6.49, 1.19], [4.81, 6.68, 5.32], [1.07, 7.7, 6.22], [8.74, 13.99, 3.77], [11.74, 9.13, 5.0], [1.33, 10.24, 11.78], [12.13, 12.4, 3.62], [1.51, 2.24, 10.82], [13.2, 5.8, 4.0], [10.56, 3.74, 5.05], [1.61, 7.86, 4.03], [7.37, 3.34, 1.71], [6.44, 7.48, 14.1], [9.61, 11.93, 11.98], [1.9, 13.4, 12.32], [1.88, 8.99, 0.74], [0.94, 4.66, 1.65], [4.09, 11.62, 1.5], [13.25, 10.95, 5.1], [11.35, 0.17, 6.93], [7.24, 3.83, 9.47]]}}, "density": {"method": "The volume that VASP's r²SCAN+rVV10 gave after the learned potential's quench.", "known_error": "It was about 4% under the measured density in 32 chalcogenide glasses and films.", "g_per_cm3": 3.56}, "thermal_conductivity": {"method": "Calculated by the harmonic theory of Allen and Feldman, in r²SCAN+rVV10 without spin, by our plane-wave PAW DFT code. That relaxed the cell's atoms again at its volume, to 0.003 eV/Å, and found its force constants by perturbation theory, at 300 eV and Γ. They were interpolated to 4×4×4 wavevectors, with the long-ranged forces of the Born charges. A mode's diffusivity sums its couplings to the others by the heat flux, and we gave that sum's delta function a Gaussian's standard deviation of 0.43 meV, which is four spacings of the lower half of the modes. The modes have Bose–Einstein statistics, and the structure is frozen at every temperature. Anharmonicity, the long free paths of sound waves, any electrons' heat and a film's interfaces are left out.", "known_error": "It usually reads low, and it failed its check on changes. For about 35 chalcogenide glasses and films at room temperature, it gave a median of about 0.75 of the measured value, and 0.6 to 1.15 for eight in ten. Most bulk selenides read about 0.7, as did Ge₂Sb₂Te₅, the best-measured film, while one laboratory's films and two Te-rich glasses mostly read high. It followed the changes among bulk Ge–Ga–Se glasses, but among like tellurides it did worse than assuming none. Other temperatures are unchecked, and many such glasses soften or crystallise below 600 K.", "at_300_k_w_per_m_k": 0.12, "along_x_y_and_z_at_300_k_w_per_m_k": [0.129, 0.127, 0.106], "by_temperature_w_per_m_k": {"100 K": 0.112, "150 K": 0.117, "200 K": 0.119, "250 K": 0.12, "300 K": 0.12, "400 K": 0.121, "500 K": 0.121, "600 K": 0.122}}, "dielectric_response": {"method": "Perturbation theory in r²SCAN+rVV10 by our DFT code, on one shifted k-point, with the ions' part from the harmonic modes at Γ. One soft mode can dominate that part in a cell.", "known_error": "These weren't checked against measurements, and defect levels in a quenched cell's gap can inflate them. In 99 chalcogenide cells the electronic constant was a median 6% above that of a method in VASP, and the static one 9%.", "electronic_dielectric_constant": 6.28, "static_dielectric_constant": 7.27, "mean_born_charges_e": {"Ge": 2.4, "S": -0.41, "Se": 0.02}}, "run_times": ["r²SCAN+rVV10 relaxation, perturbation theory with a field and Allen–Feldman sums in our DFT code (100 atoms): 883 s on 16 vCPUs (AMD EPYC)."]}